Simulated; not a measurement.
{"material": "amorphous Fe₆₈B₁₆Ni₁₂Mo₂Si₂", "nominal_atomic_percent": {"B": 16.0, "Fe": 68.0, "Mo": 2.0, "Ni": 12.0, "Si": 2.0}, "how_its_cells_were_made": "The learned potential PET-OMat-S 1.0 cooled 4 melts of about 100 atoms (starting temperature 2700 to 3300 K) at 74 to 90 K/ps, with its pressure corrected to DFT's, to 45% of their starting temperature, and then to 300 K in a few ps. VASP, in r²SCAN at one k-point, with collinear spin from a ferromagnetic start, then relaxed each glass's atoms and volume at 0 K. So fast a quench leaves more disorder than a real glass has, and the composition may really crystallise or unmix.", "cell": "Number 2 of 4. One cell's values scatter about the glass's.", "atoms_in_the_cell": {"B": 16, "Fe": 68, "Mo": 2, "Ni": 12, "Si": 2}, "structure": {"method": "A learned potential's quench, relaxed in r²SCAN by VASP.", "cubic_cell_side_angstrom": 10.267, "positions_angstrom": {"B": [[6.65, 7.98, 10.1], [6.77, 4.6, 8.49], [7.47, 5.27, 4.64], [6.01, 7.88, 4.31], [7.08, 0.11, 2.33], [4.72, 2.67, 2.63], [9.52, 3.07, 7.73], [3.72, 9.09, 7.5], [9.08, 2.63, 1.62], [5.19, 0.59, 5.26], [0.94, 9.44, 2.71], [1.26, 0.63, 5.97], [2.96, 4.93, 7.83], [9.9, 6.2, 7.75], [0.52, 4.56, 10.03], [0.73, 4.33, 5.17]], "Fe": [[10.19, 3.02, 3.55], [5.42, 7.68, 8.11], [9.94, 9.95, 6.99], [2.04, 7.72, 2.47], [2.54, 7.68, 9.97], [8.61, 8.66, 0.39], [1.6, 5.1, 3.37], [9.72, 2.0, 5.97], [7.89, 3.27, 5.1], [10.03, 2.63, 9.79], [8.41, 1.37, 3.34], [5.12, 6.49, 5.49], [7.67, 6.25, 1.18], [1.03, 3.28, 1.43], [1.43, 5.83, 8.74], [2.46, 1.77, 2.76], [4.5, 8.82, 5.56], [4.46, 9.42, 9.48], [1.05, 3.98, 7.24], [9.27, 7.57, 6.35], [6.06, 6.04, 3.21], [3.29, 0.63, 6.37], [1.73, 2.47, 5.22], [6.2, 5.91, 9.71], [8.06, 7.18, 8.59], [3.2, 7.01, 7.29], [1.97, 1.21, 0.08], [0.45, 8.04, 4.38], [8.95, 4.76, 8.86], [8.55, 1.34, 8.26], [3.93, 2.3, 4.67], [1.16, 1.62, 7.87], [8.23, 0.89, 0.57], [9.91, 6.6, 10.08], [7.64, 3.92, 2.81], [7.45, 3.19, 7.4], [0.19, 0.94, 1.7], [8.02, 7.29, 4.26], [5.47, 2.18, 6.69], [9.5, 4.73, 1.42], [5.7, 4.18, 5.24], [2.88, 7.05, 4.62], [9.47, 5.39, 3.99], [3.78, 1.27, 8.63], [10.08, 0.06, 9.46], [4.78, 0.43, 2.91], [5.54, 10.16, 7.31], [3.28, 3.77, 1.36], [1.04, 6.27, 6.11], [3.07, 9.71, 1.46], [7.15, 5.85, 6.81], [0.35, 0.5, 4.16], [6.84, 8.24, 2.28], [8.98, 9.32, 2.71], [1.6, 5.81, 1.03], [2.98, 4.77, 5.64], [5.58, 4.37, 1.39], [5.0, 3.39, 9.3], [2.62, 9.88, 4.14], [9.21, 4.82, 6.3], [3.33, 3.02, 7.15], [1.8, 8.83, 6.28], [0.8, 8.84, 0.72], [2.28, 3.49, 9.44], [0.45, 8.03, 8.31], [6.6, 9.76, 4.19], [9.9, 7.12, 2.28], [7.41, 9.49, 8.67]], "Mo": [[3.84, 5.62, 9.81], [7.5, 3.41, 0.07]], "Ni": [[4.91, 7.63, 0.77], [2.1, 9.71, 8.56], [4.07, 4.41, 3.55], [7.47, 0.88, 6.05], [6.95, 8.38, 6.29], [4.28, 1.62, 0.73], [6.15, 9.85, 0.68], [4.97, 4.97, 7.48], [6.43, 1.94, 1.76], [6.18, 1.99, 4.13], [4.43, 8.22, 3.12], [6.23, 1.33, 9.25]], "Si": [[8.74, 9.54, 5.03], [3.77, 6.13, 2.14]]}}, "density": {"method": "The volume that VASP's r²SCAN gave after the learned potential's quench.", "known_error": "Against 31 measured amorphous metals it was 3% high on average, and its root-mean-square error in a change was 9%.", "g_per_cm3": 7.55}}